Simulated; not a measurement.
{"formula": "MnH2Te2", "space_group": "C2/m", "property": "relaxed structure and formation energy", "method": {"name": "r²SCAN+rVV10", "program": "dft", "known_error": "On layered crystals in our tests, it missed measured formation enthalpies by 0.08 eV per atom and volumes by 1.9% on average. Its competing phases and elements may have used any of our builds. Put on one zero, their energies agreed within 0.13 meV per atom in nine of ten, but about one magnetic run in fifty ended in another state."}, "notes": ["DFT took every step of the relaxation. No distortion of lower symmetry was looked for, except any that an order of spins or orbitals brings, so the crystal may be unstable against one.", "The values with spin–orbit coupling rest on a further run, with no atom moved and the spins started along c. All the others leave it out.", "The hull is built from a list of measured and predicted phases of these elements, in the same method. Most of those were relaxed by a learned potential and then loosely by DFT, which in a few left the potential's cell as it was.", "In our tests the cohesive energies of 22 transition metals missed by 0.4 eV per atom on average, and a compound carries its elements' errors in proportion.", "The states at the Fermi level are averaged over about 0.1 eV.", "The formation energy leaves out zero-point energy, which matters with so much hydrogen.", "Our list of phases has no other structure of this formula, so none was compared.", "r²SCAN+rVV10 can give a metal moments that are too large, or that the real one lacks, and can choose the wrong order."], "caution": "Some of these results are doubtful; see the notes after them.", "values": {"formation_energy_eV_per_atom": -0.205, "energy_above_hull_meV_per_atom": 42, "cohesive_energy_eV_per_atom": 2.83, "band_gap_eV": 0.0, "states_at_fermi_level_per_eV_per_atom": 0.22, "unenhanced_sommerfeld_coefficient_mJ_per_K2_per_mol_of_atoms": 0.53, "density_g_per_cm3": 4.54, "volume_Å3_per_atom": 22.83, "magnetic_order": "ferromagnetic", "kind_of_order_is_decided_in_this_method": false, "net_moment_μB_per_formula_unit": 3.09, "formation_energy_with_spin_orbit_eV_per_atom": -0.205, "band_gap_with_spin_orbit_eV": 0.0, "states_at_fermi_level_with_spin_orbit_per_eV_per_atom": 0.23, "dimensions_of_bonding": 2, "is_polar": false, "nearest_neighbours_Å": {"H–H": 0.75, "Mn–Te": 2.7}, "neighbours": {"Mn": "6 Te at 2.70 Å [MnTe₆ octahedron]", "H": "1 H at 0.75 Å", "Te": "3 Mn at 2.70 Å"}, "shortest_distances_of_other_pairs_Å": {"Mn–Mn": 3.78}, "lowest_mixture_of_other_formulas": [{"formula": "MnTe2", "space_group": "P-3m1", "share_of_atoms": 0.6, "formation_energy_eV_per_atom": -0.41, "structure_is_by_analogy": true}, {"formula": "H2", "space_group": "I4/mmm", "share_of_atoms": 0.4, "formation_energy_eV_per_atom": -0.004, "structure_is_from": "the Materials Project"}], "energy_above_that_mixture_meV_per_atom": 42}, "structure": {"cell": {"a": 6.543, "b": 3.801, "c": 9.179, "beta": 90.88}, "sites": [["Mn", "2a", 0, 0, 0], ["H", "4i", 0.0433, 0, 0.5269], ["Te", "4i", 0.331, 0, 0.8284]], "relaxed_in": "r²SCAN+rVV10", "before_relaxation": {"source": "a calculated one from the Alexandria database", "space_group": "C2/m", "cell": {"a": 6.498, "b": 3.754, "c": 9.746, "beta": 94.11}, "sites": [["Mn", "2a", 0, 0, 0], ["H", "4i", 0.0358, 0, 0.5321], ["Te", "4i", 0.3162, 0, 0.8386]]}}, "notes_on_the_results": {"notes": ["Through its 6 Te, Mn shares edges with 6 Mn.", "The strongest bonds, judged by their lengths, form layers and separate H₂ groups, and the shortest contact between those is H–Te at 3.32 Å.", "The formation energy is relative to antiferromagnetic δ-Mn (lower in r²SCAN+rVV10 than its usual form), H₂ molecules and trigonal Te.", "The MnTe₂ in the mixture lies 5 meV per atom below a measured form, which is in space group Pa-3 (COD 1011352).", "The magnetic order is undecided, since the lowest states are too close to rank with confidence.", "Its electrons could fill whole bands, but these overlap the next by at least 1.06 eV."]}, "run_times": {"relaxation_and_ground_state": ["The learned potential PET-OMat, first guess at the structure, which DFT may not use (5 atoms): 13 s on 4 vCPUs (AMD EPYC).", "r²SCAN+rVV10 single point, 8 runs (5 atoms, spin-polarised): from 8 s (72 k-points) to 17 s (324 k-points, light settings) on 4 vCPUs, summing to 95 s.", "r²SCAN+rVV10 single point, 19 runs (spin-polarised, light settings): from 5 s (10 atoms, 144 k-points) to 18 s (20 atoms, 128 k-points) on 16 vCPUs (AMD EPYC), summing to 2.8 min.", "r²SCAN+rVV10 relaxation, 11 runs (spin-polarised): from 7 s (5 atoms, 120 k-points, 2 steps) to 32 s (5 atoms, 800 k-points, 6 steps) on 16 vCPUs (AMD EPYC), summing to 3.8 min.", "r²SCAN+rVV10 single point with band energies (5 atoms, 800 k-points, bands at 496 k-points, spin-polarised): 19 s on 16 vCPUs (AMD EPYC).", "r²SCAN+rVV10 single point with density of states (5 atoms, 192 k-points, 1,536-point k-mesh for the density of states, spin-polarised): 10 s on 16 vCPUs (AMD EPYC).", "r²SCAN+rVV10+SOC single point with density of states (5 atoms, 192 k-points, 1,536-point k-mesh for the density of states): 20 s on 16 vCPUs (AMD EPYC).", "Together these used 2.1 vCPU-hours."]}}